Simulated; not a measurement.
{"formula": "GdMn2Ge2", "space_group": "I4/mmm", "property": "magnetic moments under pressure", "method": {"name": "r²SCAN, from cells of slightly less and more volume with the shape and atoms relaxed, at 0 K", "program": "dft", "known_error": "In our tests of r²SCAN on three strongly magnetic metals, the net moment's fall with pressure was within 12% of the measured one in two of them, but three times too small in YFe₂, and in 29 crystals whose d ln m/d ln V was 1 or more, another meta-GGA found no magnetic order in half, and typically differed by a factor of two in the rest."}, "notes": ["r²SCAN can give V, Cr or Mn moments that are too large, or that the real metal lacks, and may then make it far too soft. In one test, on ten metals in which a third or more of the atoms were of those elements and had at least 1 μB, three bulk moduli were 24 to 43% below the measured ones, and the rest within 18%.", "The remaining notes are on the crystal's structure and ground state.", "r²SCAN can give a metal moments that are too large, or that the real one lacks, and can choose the wrong order.", "r²SCAN's large moments on Mn made several metals' volumes over 5% too large in our tests."], "caution": "The crystal's structure or ground state is in some doubt; see the notes after the results.", "values": {"log_moment_slope_with_log_volume": 0.37, "hydrostatic_bulk_modulus_GPa": 82.0}, "structure": {"cell": {"a": 4.073, "c": 11.059}, "sites": [["Gd", "2a", 0, 0, 0], ["Mn", "4d", 0, 0.5, 0.25], ["Ge", "4e", 0, 0, 0.3839]], "relaxed_in": "r²SCAN", "starting_structure": "a calculated one from the Materials Project"}, "ground_state": {"method": "r²SCAN", "program": "dft", "energy_above_hull_meV_per_atom": 0, "magnetic_order": "antiferromagnetic", "kind_of_order_is_decided_in_this_method": false}, "notes_on_the_results": {"notes": ["With 2% less and more volume (steps of 0.02 in ln V), and the shape and atoms relaxed, in the same magnetic order, the pressure changes by +1.71 and −1.57 GPa, which is a bulk modulus of 82.0 GPa. Each 1% of volume changes a by 0.34% and c by 0.31%.", "The integral of the spin density's size, which is 3.07 μB per atom, changes by −0.75% when squeezed and by +0.71% when stretched, so d ln m/d ln V is 0.37.", "The remaining notes are on the crystal's structure and ground state.", "The magnetic order is undecided, since the lowest states are too close to rank with confidence.", "In its magnetic order, a distortion strains the crystal by up to 0.3%, which is averaged out in the structure that is given."]}, "run_times": {"this_property": ["r²SCAN relaxation in a fixed cell, 6 runs (10 atoms, 486 k-points, spin-polarised): from 23 s (1 step) to 35 s (4 steps) on 16 vCPUs (AMD EPYC), summing to 2.8 min."]}}